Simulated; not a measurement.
{"formula": "SrMgH4", "space_group": "Cmc2_1", "property": "band gap", "method": {"name": "HSE06, without phonons or spin–orbit coupling, but for the values that name the coupling", "program": "dft", "known_error": "In our tests on 150 semiconductors to which it gave 1 to 4 eV, HSE06 missed the measured gap by 0.3 eV on average, and was up to about 1 eV too narrow in ionic ones."}, "notes": ["HSE06's band edges were sought on its k-mesh, at points where the ground state's bands lie at or near their edges, and where its own levels pointed to a narrower gap. So a place that symmetry doesn't fix is usually taken from those bands, and is only rough.", "Coordinates of k are in the reciprocal axes of the conventional cell."], "caution": "The crystal's structure or ground state is in some doubt; see the notes after the results.", "values": {"band_gap_eV": 3.7, "gap_type": "indirect", "valence_top_at": "zone-boundary point k = (0, 1, 0)", "conduction_bottom_at": "near k = (0.29, 0, 0)", "least_direct_gap_eV": 4.25, "least_direct_gap_at": "near k = (0.17, 1, 0)", "band_gap_with_spin_orbit_eV": 3.7}, "structure": {"cell": {"a": 3.956, "b": 13.513, "c": 5.562}, "sites": [["Sr", "4a", 0, 0.1515, 0], ["Mg", "4a", 0, 0.4153, 0.0444], ["H", "4a", 0, 0.0752, 0.5733], ["H", "4a", 0, 0.3, 0.2464], ["H", "4a", 0, 0.3338, 0.7682], ["H", "4a", 0, 0.4616, 0.3858]], "relaxed_in": "r²SCAN", "starting_structure": "a calculated one from the Materials Project"}, "ground_state": {"method": "r²SCAN", "program": "dft", "energy_above_hull_meV_per_atom": 0, "band_gap_eV": 3.2, "magnetic_order": "none"}, "notes_on_the_results": {"notes": ["Spin–orbit coupling doesn't change the gap in r²SCAN on this structure, and so is taken not to change HSE06's.", "The remaining notes are on the crystal's structure and ground state.", "Learned potentials relaxed some other structures of this formula and put them higher, and DFT didn't calculate them, so one may still be lower."]}, "run_times": {"this_property": ["HSE06 single point with band energies (12 atoms, 48 k-points, bands at 4 k-points): 12 s on 16 vCPUs (AMD EPYC).", "r²SCAN+SOC single point with band energies (12 atoms, 72 k-points, with a search for the band edges over many further k-points): 13 s on 16 vCPUs (AMD EPYC).", "Together these used 6.7 vCPU-minutes.", "Of these, the runs added for a study of the band edges with spin–orbit coupling (methods run: r²SCAN+SOC) used 3.5 vCPU-minutes.", "A calculation may also rest on runs that weren't added for it."]}}